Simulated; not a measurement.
{"formula": "Cd2(PO4)F", "space_group": "C2/c", "property": "Bader charges", "method": {"name": "r²SCAN, with Bader's analysis of the density", "program": "our DFT code", "known_error": "In our tests on over 100 crystals, our DFT code's and VASP's mean charges of an element differed by 0.01 e in the median, and by about 0.3 e at most, in perchlorates, where our DFT code's match a calculation with all the electrons."}, "notes": ["A Bader charge is not an oxidation state: in a salt it's usually smaller, and in an alloy it also counts how the atoms share the space.", "Our own script averages the atoms' charges, and gives any maximum of the density on a bond between two like atoms of a non-metal or metalloid to those atoms.", "The remaining notes are on the crystal's structure and ground state.", "The gap in r²SCAN is typically 20 to 30% too narrow, by our tests."], "values": {"mean_charges_e": {"Cd": 1.46, "P": 3.87, "O": -1.5, "F": -0.78}, "mean_basin_volumes_Å3": {"Cd": 14.7, "P": 2.8, "O": 14.9, "F": 13.7}}, "structure": {"cell": {"a": 13.945, "b": 6.715, "c": 10.575, "beta": 121.41}, "sites": [["Cd", "8f", 0.0516, 0.2402, 0.4847], ["Cd", "8f", 0.1578, 0.4005, 0.8462], ["P", "8f", 0.1761, 0.0881, 0.3056], ["O", "8f", 0.0889, 0.0293, 0.1447], ["O", "8f", 0.1317, 0.2723, 0.3472], ["O", "8f", 0.1913, 0.0811, 0.9133], ["O", "8f", 0.2113, 0.362, 0.6814], ["F", "8f", 0.0137, 0.4173, 0.8911]], "relaxed_in": "r²SCAN", "starting_structure": "a calculated one from the Materials Project"}, "ground_state": {"method": "r²SCAN", "program": "our DFT code", "energy_above_hull_meV_per_atom": 0, "magnetic_order": "none"}, "run_times": {"this_property": ["Our DFT code, r²SCAN single point with Bader charges (32 atoms, 100 k-points): 21 s on 16 vCPUs (AMD EPYC)."]}}